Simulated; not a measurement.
{"material": "amorphous Hf₆₁Zr₂₁La₁₈ oxide", "nominal_atomic_percent": {"Hf": 20.96, "La": 6.19, "O": 65.64, "Zr": 7.22}, "how_its_cells_were_made": "The learned potential PET-MAD-S 1.6 cooled 6 melts of about 99 atoms (starting temperature 4300 to 4500 K) at 94 to 99 K/ps, with its pressure corrected to DFT's, to 45% of their starting temperature, and then to 300 K in a few ps. VASP, in r²SCAN+rVV10 without spin, then relaxed each glass's atoms and volume at 0 K. Springs kept the hot anions from pairing. So fast a quench leaves more disorder than a real glass has, and the composition may really crystallise or unmix.", "cell": "Number 2 of 6. One cell's values scatter about the glass's.", "atoms_in_the_cell": {"Hf": 21, "La": 6, "O": 65, "Zr": 7}, "structure": {"method": "A learned potential's quench, last relaxed in r²SCAN+rVV10 by our DFT code.", "cubic_cell_side_angstrom": 10.884, "positions_angstrom": {"Hf": [[7.19, 7.65, 9.6], [4.7, 7.66, 6.71], [5.98, 7.36, 3.59], [5.3, 3.89, 6.3], [4.6, 0.44, 5.44], [5.39, 5.52, 0.36], [7.31, 4.57, 3.26], [8.23, 9.61, 5.15], [10.53, 6.28, 9.34], [9.12, 2.58, 1.33], [3.08, 8.56, 3.25], [6.64, 1.34, 2.96], [1.78, 2.84, 5.6], [0.74, 0.05, 10.57], [3.02, 1.56, 8.46], [1.52, 3.18, 0.82], [1.92, 8.37, 8.23], [10.14, 10.83, 7.55], [1.69, 6.67, 0.98], [8.54, 10.13, 0.13], [9.41, 7.59, 2.32]], "La": [[8.19, 6.29, 6.41], [4.26, 9.36, 10.82], [8.54, 2.37, 5.67], [10.88, 0.37, 3.42], [3.43, 4.86, 3.38], [2.9, 4.96, 8.72]], "O": [[6.48, 7.33, 7.78], [3.88, 8.04, 8.53], [1.41, 3.34, 7.56], [0.61, 9.44, 7.07], [7.17, 4.09, 7.15], [2.53, 2.73, 9.98], [10.55, 6.63, 3.76], [1.55, 7.14, 9.82], [6.73, 3.0, 4.35], [5.55, 3.78, 10.17], [5.6, 5.57, 2.32], [3.37, 5.56, 0.28], [10.57, 6.94, 0.72], [1.95, 0.71, 1.16], [9.46, 1.91, 7.78], [8.18, 8.3, 0.68], [8.69, 1.58, 3.15], [6.16, 5.48, 4.84], [9.03, 7.44, 8.87], [5.12, 0.63, 1.42], [9.05, 4.41, 2.14], [5.88, 1.6, 6.61], [1.47, 4.7, 4.76], [8.06, 10.35, 7.21], [1.17, 9.08, 4.07], [10.74, 2.74, 4.96], [8.92, 3.26, 10.34], [10.86, 1.95, 10.78], [4.14, 3.15, 7.87], [10.29, 10.36, 1.15], [9.51, 4.74, 8.35], [6.73, 10.87, 4.48], [9.51, 8.13, 5.84], [2.95, 1.11, 6.46], [9.84, 10.27, 9.5], [4.5, 5.63, 7.05], [1.23, 4.84, 1.93], [9.76, 0.14, 5.5], [7.83, 6.65, 2.99], [0.58, 6.71, 7.58], [2.43, 8.62, 1.26], [8.86, 4.62, 4.72], [4.98, 8.52, 2.33], [4.84, 1.69, 3.83], [0.86, 1.0, 8.58], [5.11, 9.88, 6.81], [3.61, 10.38, 3.93], [7.02, 1.8, 9.2], [3.69, 3.52, 5.22], [2.32, 6.76, 2.94], [6.8, 8.15, 5.25], [1.98, 1.62, 3.96], [9.03, 9.29, 3.32], [5.45, 7.39, 10.66], [0.06, 2.66, 2.26], [4.64, 0.69, 9.44], [2.55, 7.86, 6.34], [7.25, 5.65, 10.19], [0.69, 4.56, 10.14], [3.32, 3.04, 1.78], [6.79, 3.09, 1.67], [6.84, 9.75, 9.73], [4.26, 7.42, 4.61], [2.22, 9.97, 9.55], [7.66, 0.9, 0.86]], "Zr": [[3.36, 1.16, 2.58], [7.55, 3.93, 9.13], [6.37, 0.17, 8.03], [10.74, 2.97, 8.93], [0.59, 7.79, 5.46], [5.85, 1.88, 10.82], [10.68, 4.44, 3.63]]}}, "density": {"method": "The volume that VASP's r²SCAN+rVV10 gave after the learned potential's quench.", "known_error": "It was 4% from the measured density (root mean square) in 45 oxide glasses and dense films.", "g_per_cm3": 8.06}, "thermal_conductivity": {"method": "Calculated by the harmonic theory of Allen and Feldman, in r²SCAN+rVV10 without spin, by our plane-wave PAW DFT code. That relaxed the cell's atoms again at its volume, to 0.003 eV/Å, and found its force constants by perturbation theory, at 500 eV and Γ. They were interpolated to 4×4×4 wavevectors, with the long-ranged forces of the Born charges. A mode's diffusivity sums its couplings to the others by the heat flux, and we gave that sum's delta function a Gaussian's standard deviation of 1.1 meV, which is four spacings of the lower half of the modes. The modes have Bose–Einstein statistics, and the structure is frozen at every temperature. Anharmonicity, the long free paths of sound waves, any electrons' heat and a film's interfaces are left out.", "known_error": "It usually reads low, and it failed its check on films. For about 55 bulk oxide glasses at room temperature, it gave a median 0.8 of the measured value, and 0.65 to 1.1 for eight in ten. About a quarter of those were measured as diffusivities, which we multiplied by our own heat capacities. For 19 oxide and nitride films the median was 0.8 too, but that range was 0.5 to 1.6, and it predicted the changes between one laboratory's films no better than assuming none. In–Zn and In–Ga–Zn oxides read 0.45 to 0.75, and no oxide of Hf or Zr could be checked. Other temperatures are nearly unchecked, and the cold values can be much lower still, as Si₃N₄'s was at 100 K.", "at_300_k_w_per_m_k": 0.797, "along_x_y_and_z_at_300_k_w_per_m_k": [0.8, 0.731, 0.86], "by_temperature_w_per_m_k": {"100 K": 0.4, "150 K": 0.552, "200 K": 0.663, "250 K": 0.742, "300 K": 0.797, "400 K": 0.865, "500 K": 0.902, "600 K": 0.924}}, "dielectric_response": {"method": "Perturbation theory in r²SCAN+rVV10 by our DFT code, on a shifted 2×2×2 mesh, with the ions' part from the harmonic modes at Γ. One soft mode can dominate that part in a cell.", "known_error": "These weren't themselves checked against measurements. In 356 oxide cells both constants were a median 2% above those of a method in VASP, whose static constant erred by about 25% against measured oxides. That one was 1.6 to 1.8 times too high for five of nine films with much La or Zr, and only 0.4 to 0.6 of the four highest measured constants, those of Nb₂O₅, SrTa₂O₆, LaLuO₃ and a bismuth borate.", "electronic_dielectric_constant": 4.43, "static_dielectric_constant": 23.9, "mean_born_charges_e": {"Hf": 4.99, "La": 4.26, "O": -2.56, "Zr": 5.16}}, "run_times": ["r²SCAN+rVV10 relaxation, perturbation theory with a field and Allen–Feldman sums in our DFT code (99 atoms): 848 s on 16 vCPUs (AMD EPYC)."]}